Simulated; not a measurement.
{"formula": "Na2SrNp2O7", "space_group": "I4/mmm", "property": "relaxed structure and formation energy", "method": {"name": "r²SCAN", "program": "dft", "known_error": "On compounds of Pa to Cm in our tests, with or without rVV10, it missed over 50 measured formation enthalpies by 0.07 to 0.08 eV per atom and 147 volumes by 2.2% on average."}, "notes": ["A learned potential took the relaxation's first steps, and DFT finished it. No distortion of lower symmetry was looked for, except any that an order of spins or orbitals brings, so the crystal may be unstable against one.", "The values with spin–orbit coupling rest on a further run, with no atom moved and the spins started along c. All the others leave it out. With Pa to Cm we haven't tested the coupling's effect on the formation energy against measurement, and it can differ much between functionals and between programs.", "The hull is built from a list of measured and predicted phases of these elements, in the same method. Most of those were relaxed by a learned potential and then loosely by DFT, which in a few left the potential's cell as it was.", "In our tests the cohesive energies of Th to Cm missed by up to 1 eV per atom.", "A label such as O1 counts that element's sites, in the structure's order.", "The formation energy is relative to bcc Na, fcc Sr (ferromagnetic in r²SCAN, unlike the real metal; the moments lower that metal by about 8 meV per Sr atom), α-Np and O₂ molecules.", "Our list of phases has no other structure of this formula, so none was compared.", "A partly filled 5f shell has several states in r²SCAN, and a calculation can end in one that is up to 0.1 eV per atom above the lowest, with another gap and another ranking of the magnetic orders.", "The moments on neptunium are the spins alone, without the orbital moment, which opposes the spin and is usually as large or larger. The real moments on neptunium, and their order, may be quite different, or they may vanish.", "Neptunium has no stable isotope, so this crystal is radioactive.", "With spin–orbit coupling a gap in r²SCAN is usually too narrow, so it needn't be nearer the real one than the gap without.", "r²SCAN can choose the wrong magnetic order, or give one to a crystal that really has none."], "values": {"formation_energy_eV_per_atom": -2.952, "energy_above_hull_meV_per_atom": 90, "cohesive_energy_eV_per_atom": 5.66, "band_gap_eV": 0.63, "gap_is_direct": false, "least_direct_gap_eV": 0.87, "density_g_per_cm3": 6.48, "volume_Å3_per_atom": 15.38, "magnetic_order": "antiferromagnetic", "kind_of_order_is_decided_in_this_method": true, "net_moment_μB_per_formula_unit": 0.0, "formation_energy_with_spin_orbit_eV_per_atom": -2.977, "band_gap_with_spin_orbit_eV": 0.37, "dimensions_of_bonding": 3, "is_polar": false, "nearest_neighbours_Å": {"Np–O": 2.0, "Na–O": 2.31, "Sr–O": 2.84}, "neighbours": {"Na": "6 O (4 at 2.31 and 2 at 3.08 Å) and 4 Na at 3.06 Å", "Sr": "12 O (8 at 2.84 and 4 at 3.06 Å) [SrO₁₂ cuboctahedron]", "Np": "6 O (1 at 2.00, 1 at 2.11 and 4 at 2.18 Å) [NpO₆ octahedron, angles 83 to 97°]", "O1": "2 Np at 2.11 Å (180° apart) and 4 Sr at 3.06 Å", "O2": "1 Np at 2.00 Å and 4 Na at 2.31 Å", "O3": "2 Np at 2.18 Å (166° apart), 2 Sr at 2.84 Å and 1 Na at 3.08 Å"}, "shortest_distances_of_other_pairs_Å": {"Na–Np": 3.55, "Sr–Np": 3.72}, "lowest_mixture_of_other_formulas": [{"formula": "Sr2Np2O7", "space_group": "P2_1/m", "share_of_atoms": 0.458, "formation_energy_eV_per_atom": -3.414, "structure_is_by_analogy": true}, {"formula": "Na4NpO5", "space_group": "I4/m", "share_of_atoms": 0.417, "formation_energy_eV_per_atom": -2.438, "structure_is_from": "the Materials Project"}, {"formula": "NpO2", "space_group": "Fm-3m", "share_of_atoms": 0.125, "formation_energy_eV_per_atom": -3.689, "structure_is_from": "the Materials Project"}], "energy_above_that_mixture_meV_per_atom": 90}, "structure": {"cell": {"a": 4.33, "c": 19.683}, "sites": [["Na", "4d", 0, 0.5, 0.25], ["Sr", "2a", 0, 0, 0], ["Np", "4e", 0, 0, 0.3929], ["O", "2b", 0, 0, 0.5], ["O", "4e", 0, 0, 0.2912], ["O", "8g", 0, 0.5, 0.0936]], "relaxed_in": "r²SCAN", "before_relaxation": {"source": "a calculated one from the Alexandria database", "space_group": "I4/mmm", "cell": {"a": 4.325, "c": 20.162}, "sites": [["Na", "4d", 0, 0.5, 0.25], ["Sr", "2a", 0, 0, 0], ["Np", "4e", 0, 0, 0.3944], ["O", "2b", 0, 0, 0.5], ["O", "4e", 0, 0, 0.2939], ["O", "8g", 0, 0.5, 0.0932]]}}, "notes_on_the_results": {"notes": ["Through its 6 O, Na shares edges with 4 Na and 4 Np, and corners with 4 Na (Na–O–Na 139°) and 4 Sr. Through its 12 O, Sr shares faces with 4 Sr and 8 Np, and corners with 8 Na and 4 Sr. Through its 6 O, Np shares faces with 4 Sr, edges with 4 Na, and corners with 5 Np (Np–O–Np 166 to 180°).", "A distortion to a lower symmetry strains the crystal by up to 0.8% and shifts atoms by up to 0.03 Å, which is averaged out in the structure that is given. Before that averaging, Np has 6 O at 2.00 to 2.19 Å.", "The band gap is indirect, from the zone-boundary point k = (0, 0, 1) to the zone-boundary point k = (0.5, 0.5, 0). The least direct gap lies at Γ. r²SCAN puts the filled 5f levels of neptunium too high and the empty ones too low, so the real gap may be much wider than r²SCAN's, as it was by 1.5 to 2 eV in our tests of three dioxides. Here k is in the reciprocal axes of the conventional cell."]}, "run_times": {"relaxation_and_ground_state": ["The learned potential PET-OMat, first guess at the structure, which DFT may not use (12 atoms): 7 s on 4 vCPUs (AMD EPYC).", "r²SCAN single point, 8 runs: from 7 s (12 atoms, 100 k-points, light settings) to 55 s (12 atoms, 200 k-points, spin-polarised, light settings) on 4 vCPUs, summing to 4.0 min.", "r²SCAN single point, 20 runs (spin-polarised): from 18 s (24 atoms, 100 k-points, light settings) to 4.1 min (24 atoms, 120 k-points) on 16 vCPUs, summing to 24 min.", "r²SCAN relaxation, 4 runs (spin-polarised): from 79 s (12 atoms, 243 k-points, 7 steps) to 6.0 min (24 atoms, 60 k-points, 5 steps) on 16 vCPUs (Intel Xeon), summing to 15 min.", "r²SCAN single point with band energies, 3 runs (12 atoms, 200 k-points, spin-polarised): from 26 s (bands at 15 k-points) to 2.2 min (bands at 218 k-points) on 16 vCPUs, summing to 3.1 min.", "r²SCAN single point with band energies (12 atoms, 60 k-points, bands at 9 k-points, spin-polarised): 1.9 min on 4 vCPUs (Intel Xeon).", "r²SCAN+SOC single point with band energies, 2 runs (12 atoms, 60 k-points): 2.4 min (bands at 9 k-points) and 16 min (with a search for the band edges over many further k-points) on 16 vCPUs (Intel Xeon).", "Together these used 16 vCPU-hours."]}}